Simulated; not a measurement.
{"formula": "Cs2Sb2OF10", "space_group": "P2/c", "property": "elastic stiffness", "method": {"name": "r²SCAN, from the stresses under strains of about 1% with the atoms relaxed, at 0 K", "program": "dft", "known_error": "In our tests of r²SCAN on semiconductors and insulators without moments, the bulk modulus was typically 6% from the measured one (167 crystals), and the shear modulus 4%, mostly too high (57)."}, "notes": ["The constants are the independent ones, in Voigt's notation, with x along a and y in the plane of a and b.", "The values leave out spin–orbit coupling.", "The remaining notes are on the crystal's structure and ground state.", "The gap of a halide in r²SCAN is typically 25 to 35% too narrow, by our tests."], "caution": "Some of these results are doubtful; see the notes after them.", "structure": {"cell": {"a": 7.474, "b": 5.232, "c": 13.978, "beta": 100.27}, "sites": [["Cs", "4g", 0.2624, 0.1041, 0.0908], ["Sb", "4g", 0.2075, 0.4861, 0.8327], ["O", "2e", 0, 0.3649, 0.25], ["F", "4g", 0.082, 0.1849, 0.8595], ["F", "4g", 0.142, 0.3638, 0.4467], ["F", "4g", 0.2909, 0.3417, 0.7237], ["F", "4g", 0.3467, 0.2161, 0.3177], ["F", "4g", 0.4171, 0.3475, 0.9141]], "relaxed_in": "r²SCAN", "starting_structure": "a calculated one from the Materials Project"}, "values": {"bulk_modulus_GPa": null, "shear_modulus_GPa": null, "young_modulus_GPa": null, "poisson_ratio": null, "elastically_stable": false, "elastic_constants_GPa": {"C11": 32.6, "C12": 8.2, "C13": 11.0, "C22": 21.8, "C23": 13.0, "C33": 28.6, "C44": 10.4, "C55": 7.9, "C66": -0.5, "C15": 2.7, "C25": -0.9, "C35": 0.1, "C46": -1.4}, "density_g_per_cm3": 4.42}, "ground_state": {"method": "r²SCAN", "program": "dft", "energy_above_hull_meV_per_atom": 0, "magnetic_order": "none"}, "notes_on_the_results": {"notes": ["The crystal is mechanically unstable, and has no moduli: a strain in the proportions ε₄ = 0.1, ε₆ = 1 lowers its energy. That strain's stiffness is so near zero that a small error could reverse this."]}, "run_times": {"this_property": ["r²SCAN relaxation in a fixed cell for the elastic constants, 9 runs (30 atoms, 36 k-points): from 17 s (3 steps) to 33 s (6 steps) on 16 vCPUs, summing to 3.6 min."]}}